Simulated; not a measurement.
{"material": "amorphous C₄₆Si₃₅B₁₁N₈ at 2.866 g/cm³", "nominal_atomic_percent": {"B": 11.0, "C": 46.0, "N": 8.0, "Si": 35.0}, "how_its_cells_were_made": "Learned potentials (NEPs) cooled 6 melts of about 100 atoms (starting temperature 3700 to 4600 K) at 9.2 to 32 K/ps, at the stated density. Of several coolings of each, the amorphous one of lowest energy was annealed by the learned potential PET-MAD. The amorphous ones were 5 from NEP89 and 1 from the NEP fitted to PBEsol. VASP, in r²SCAN+rVV10 without spin, then relaxed each glass's atoms at 0 K. Springs hindered gas molecules from forming while it was hot. The density is an input. So fast a quench leaves far more dangling bonds than a real film has, and the composition may really crystallise or unmix.", "cell": "Number 6 of 6. One cell's values scatter about the glass's.", "atoms_in_the_cell": {"B": 12, "C": 47, "N": 8, "Si": 36}, "structure": {"method": "A learned potential's quench, last relaxed in r²SCAN+rVV10 by our DFT code.", "cubic_cell_side_angstrom": 10.174, "positions_angstrom": {"B": [[1.68, 8.37, 4.88], [0.85, 5.97, 9.1], [9.37, 1.66, 7.58], [3.84, 2.53, 5.92], [0.04, 7.53, 3.14], [9.36, 8.08, 5.71], [7.13, 7.72, 2.57], [7.59, 3.68, 5.37], [0.57, 6.43, 6.67], [6.1, 3.13, 10.07], [5.1, 9.24, 2.51], [7.38, 6.25, 1.32]], "C": [[2.72, 2.44, 4.7], [4.05, 9.92, 3.47], [3.02, 7.74, 1.29], [6.21, 6.97, 0.25], [7.06, 4.99, 2.36], [9.89, 5.73, 7.84], [7.75, 2.78, 4.1], [0.67, 8.04, 6.23], [8.19, 9.22, 9.43], [8.66, 2.48, 8.81], [7.68, 7.35, 3.96], [5.42, 2.19, 5.68], [2.06, 0.75, 1.95], [9.17, 7.42, 4.3], [5.24, 5.27, 4.49], [7.1, 0.08, 4.11], [8.1, 5.13, 5.58], [2.52, 5.71, 5.03], [8.17, 0.95, 6.86], [1.5, 9.17, 6.95], [0.73, 1.76, 7.11], [5.64, 9.15, 8.28], [1.12, 8.61, 3.38], [10.11, 6.54, 1.87], [5.1, 4.35, 10.09], [5.56, 2.05, 8.95], [8.32, 1.91, 10.04], [6.44, 3.22, 6.33], [5.03, 2.39, 2.65], [10.14, 0.97, 4.39], [7.97, 8.25, 6.45], [8.79, 6.76, 1.12], [2.27, 9.66, 5.72], [7.92, 5.04, 8.96], [2.73, 6.97, 4.65], [5.95, 9.91, 1.3], [8.67, 3.93, 8.62], [8.62, 6.22, 8.42], [9.79, 4.33, 7.87], [4.57, 1.1, 6.38], [0.73, 7.57, 9.37], [7.37, 2.6, 0.74], [3.81, 3.86, 7.08], [5.45, 7.73, 2.75], [1.7, 5.29, 10.01], [4.37, 4.95, 1.18], [5.87, 6.1, 7.4]], "N": [[0.65, 0.55, 9.69], [1.8, 4.08, 2.33], [2.88, 2.76, 10.07], [9.17, 10.17, 1.83], [3.01, 0.44, 8.89], [3.3, 6.92, 7.63], [5.08, 8.23, 5.58], [0.32, 4.52, 4.19]], "Si": [[9.08, 7.62, 9.62], [5.3, 4.66, 6.32], [8.47, 1.11, 4.91], [6.19, 1.76, 4.06], [2.19, 1.17, 0.17], [9.75, 5.73, 5.1], [5.3, 4.33, 2.69], [4.89, 7.64, 7.33], [6.41, 8.78, 10.0], [1.98, 4.04, 4.07], [7.57, 9.49, 7.7], [0.4, 0.14, 2.89], [1.51, 6.92, 0.75], [2.62, 9.1, 2.4], [4.58, 7.01, 4.22], [6.85, 8.62, 5.01], [3.38, 1.49, 3.14], [9.23, 0.32, 0.14], [7.06, 5.66, 4.1], [4.04, 9.79, 5.33], [1.85, 7.75, 7.97], [2.66, 4.23, 0.86], [4.61, 0.55, 8.19], [8.17, 3.51, 2.33], [7.59, 6.44, 6.86], [1.39, 1.21, 5.4], [1.41, 0.36, 8.15], [6.96, 2.17, 7.68], [7.59, 9.62, 2.38], [5.89, 1.52, 1.27], [1.09, 3.49, 7.37], [2.58, 5.32, 6.94], [4.6, 6.87, 1.28], [0.13, 4.67, 2.42], [6.17, 5.62, 9.21], [4.09, 3.3, 8.88]]}}, "density": {"method": "It's an input.", "g_per_cm3": 2.87}, "pressure": {"method": "The static pressure at that density, in r²SCAN+rVV10 by our DFT code.", "known_error": "It was within 1.5 GPa of VASP's in 19 films. It depends on the quench, and isn't a prediction of a deposited film's stress.", "gpa": 0.4}, "thermal_conductivity": {"method": "Calculated by the harmonic theory of Allen and Feldman, in r²SCAN+rVV10 without spin, by our plane-wave PAW DFT code. That relaxed the cell's atoms again at its volume, to 0.003 eV/Å, and found its force constants by perturbation theory, at 500 eV and the k-point (¼, ¼, ¼). They were interpolated to 4×4×4 wavevectors. The long-ranged forces of the Born charges are left out in this cell, where the filled and empty levels at that k-point, which may be a defect's, lie within 0.5 eV, and the levels there are smeared by 0.05 eV. A mode's diffusivity sums its couplings to the others by the heat flux, and we gave that sum's delta function a Gaussian's standard deviation of 1.9 meV, which is four spacings of the lower half of the modes. The modes have Bose–Einstein statistics, and the structure is frozen at every temperature. Anharmonicity, the long free paths of sound waves, any electrons' heat and a film's interfaces are left out.", "known_error": "It failed its check, and can read far too low. For 17 films of silicon nitride, silicon and carbon at room temperature, it gave a median 0.7 of the measured value, and 0.4 to 1.0 for eight in ten. It told them apart no better than one constant does. Hydrogenated silicon came out at a third of the measured value, and a bulk diamond-like carbon at under a tenth. Three carbon films read 0.8 to 1.5 at room temperature, and 0.4 to 0.9 at 100 K.", "cautions": ["Some of these results are doubtful; see the notes after them."], "at_300_k_w_per_m_k": 1.35, "along_x_y_and_z_at_300_k_w_per_m_k": [1.42, 1.29, 1.34], "by_temperature_w_per_m_k": {"100 K": 0.494, "150 K": 0.815, "200 K": 1.06, "250 K": 1.23, "300 K": 1.35, "400 K": 1.51, "500 K": 1.59, "600 K": 1.65}, "notes_on_the_results": {"cautions": ["In this cell, halving or doubling the Gaussian changes the value at 100 K by 22%."]}}, "run_times": ["r²SCAN+rVV10 relaxation, perturbation theory and Allen–Feldman sums in our DFT code (103 atoms): 470 s on 16 vCPUs (AMD EPYC)."]}